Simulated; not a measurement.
{"formula": "Nb3O7F", "space_group": "Pnma", "property": "refractive index and optical absorption", "method": {"name": "r²SCAN by independent particles, moved to HSE06's gap, without excitons, local fields, phonons or spin–orbit coupling", "program": "dft", "known_error": "In our tests on 54 crystals with direct gaps over 1.2 eV, it missed the refractive index measured below the gap by 3% on average, while Abbe numbers were about a quarter too high, and absorption near the edge was often only half the measured."}, "notes": ["The onsets share the error of HSE06's gap. In our tests on 25 oxides of early transition metals to which it gave 2 to 4 eV, HSE06 missed the measured gap, mostly an edge of absorption, by 0.4 eV on average, and was usually too wide.", "The remaining notes are on the crystal's structure and ground state.", "The gap in r²SCAN is typically 20 to 30% too narrow, by our tests."], "caution": "The crystal's structure or ground state is in some doubt; see the notes after the results.", "values": {"refractive_index_at_long_wavelengths": 2.12, "electronic_permittivity": 4.49, "refractive_index_at_589_nm": 2.19, "refractive_index_at_589_nm_by_polarisation": {"along a": 2.15, "along b": 2.2, "along c": 2.23}, "birefringence_at_long_wavelengths": 0.063, "birefringence_at_589_nm": 0.08, "abbe_number": 20, "onset_of_direct_absorption_at_1_per_μm_eV": 4.12, "onset_above_band_gap_eV": 0.3, "onset_of_direct_absorption_at_10_per_μm_eV": 4.41, "direct_absorption_at_589_nm_per_μm": 0, "efficiency_of_an_ideal_solar_cell_0.5_μm_thick_by_direct_absorption_percent": 0.0}, "structure": {"cell": {"a": 15.712, "b": 10.428, "c": 3.798}, "sites": [["Nb", "4c", 0.0415, 0.25, 0.0326], ["Nb", "8d", 0.1652, 0.5542, 0.0008], ["O", "4c", 0.0287, 0.25, 0.5109], ["O", "8d", 0.0616, 0.6236, 0.9957], ["O", "8d", 0.1231, 0.1134, 0.0054], ["O", "8d", 0.2026, 0.5482, 0.5018], ["F", "4c", 0.2883, 0.25, 0.5037]], "relaxed_in": "r²SCAN", "starting_structure": "a calculated one from the Alexandria database"}, "ground_state": {"method": "r²SCAN", "program": "dft", "energy_above_hull_meV_per_atom": 28, "magnetic_order": "none"}, "notes_on_the_results": {"notes": ["Every transition is moved up by 0.96 eV, which makes the least direct gap 3.90 eV, as in HSE06. The band gap in HSE06 is 3.82 eV, and without phonons nothing is absorbed between the two.", "The transition across r²SCAN's least direct gap, at Γ, is forbidden or nearly so: its Kane energy 2|p|²/m is under 0.01 eV. The first transition at that point whose mean Kane energy is 1 eV or more lies 0.58 eV higher.", "The polarisations' onsets lie close together: their spread, from where one reaches 1 per μm to where all do, is 0.06 eV.", "Up to 11 eV, the mean ε₂, smoothed by 0.1 eV, has peaks of 6.8 at 6.2 eV and 4.5 at 10.1 eV.", "The remaining notes are on the crystal's structure and ground state.", "Another structure of this formula, one built by analogy with a form of Np₃O₇F, in space group Cm, lies 26 meV per atom below the crystal."]}, "run_times": {"this_property": ["HSE06 single point with band energies (44 atoms, 24 k-points, bands at 6 k-points): 40 s on 32 vCPUs (AMD EPYC).", "r²SCAN single point with independent-particle optics (44 atoms, 36 k-points, 18-point k-mesh for the optics, 368 bands, k·p interpolation between the k-points): 75 s on 16 vCPUs (AMD EPYC).", "r²SCAN single point with independent-particle optics (44 atoms, 36 k-points, 1 k-point for the optics, 129 empty bands): 23 s on 16 vCPUs (AMD EPYC).", "Together these used 47 vCPU-minutes."]}}